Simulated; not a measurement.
{"formula": "BaSc4S6", "space_group": "Cmcm", "property": "relaxed structure and formation energy", "method": {"name": "r²SCAN", "program": "dft", "known_error": "On compounds other than oxides and halides in our tests, it missed measured formation enthalpies by 0.06 eV per atom and volumes by 1.6% on average. Its competing phases and elements may have used any of our builds. Put on one zero, their energies agreed within 0.13 meV per atom in nine of ten, but about one magnetic run in fifty ended in another state."}, "notes": ["A learned potential took the relaxation's first steps, and DFT finished it. No distortion of lower symmetry was looked for, except any that an order of spins or orbitals brings, so the crystal may be unstable against one.", "The hull is built from a list of measured and predicted phases of these elements, in the same method. Most of those were relaxed by a learned potential and then loosely by DFT, which in a few left the potential's cell as it was.", "In our tests the cohesive energies of 22 transition metals missed by 0.4 eV per atom on average, and a compound carries its elements' errors in proportion.", "The states at the Fermi level are averaged over about 0.1 eV.", "A label such as Sc1 counts that element's sites, in the structure's order.", "The formation energy is relative to bcc Ba, hcp Sc (ferromagnetic in r²SCAN, unlike the real metal; the moments lower that metal by about 40 meV per Sc atom) and orthorhombic S₈.", "Our list of phases has no other structure of this formula, so none was compared."], "values": {"formation_energy_eV_per_atom": -2.217, "energy_above_hull_meV_per_atom": 53, "cohesive_energy_eV_per_atom": 5.48, "band_gap_eV": 0.0, "states_at_fermi_level_per_eV_per_atom": 0.43, "unenhanced_sommerfeld_coefficient_mJ_per_K2_per_mol_of_atoms": 1.02, "density_g_per_cm3": 3.68, "volume_Å3_per_atom": 20.89, "magnetic_order": "none", "dimensions_of_bonding": 3, "is_polar": false, "nearest_neighbours_Å": {"Sc–S": 2.51, "Ba–S": 3.05}, "neighbours": {"Ba": "8 S (2 at 3.05, 4 at 3.10 and 2 at 3.55 Å) [1 more S at 3.79 Å]", "Sc1 and Sc2": "6 S at 2.51 to 2.72 Å [ScS₆ octahedron, angles 84 to 98°]", "S1": "6 Sc (4 at 2.66 and 2 at 2.72 Å)", "S2": "2 Sc at 2.52 Å (150° apart) and 2 Ba at 3.05 Å", "S3": "5 Sc (1 at 2.64 and 4 at 2.66 Å) and 1 Ba at 3.55 Å", "S4": "3 Sc (1 at 2.51 and 2 at 2.56 Å) and 2 Ba at 3.10 Å"}, "shortest_distances_of_other_pairs_Å": {"Sc–Sc": 3.71, "Ba–Ba": 3.8, "Ba–Sc": 3.98}, "lowest_mixture_of_other_formulas": [{"formula": "Sc5S6", "space_group": "C2/m", "share_of_atoms": 0.667, "formation_energy_eV_per_atom": -2.213, "structure_is_from": "Alexandria"}, {"formula": "Ba3Sc2S6", "space_group": "R-3c", "share_of_atoms": 0.333, "formation_energy_eV_per_atom": -2.383, "structure_is_from": "our own calculations"}], "energy_above_that_mixture_meV_per_atom": 53}, "structure": {"cell": {"a": 3.804, "b": 12.357, "c": 19.557}, "sites": [["Ba", "4c", 0, 0.1593, 0.25], ["Sc", "8f", 0, 0.0952, 0.6256], ["Sc", "8f", 0, 0.3633, 0.5389], ["S", "4a", 0, 0, 0], ["S", "4c", 0, 0.8526, 0.25], ["S", "8f", 0, 0.2701, 0.0827], ["S", "8f", 0, 0.4624, 0.6512]], "relaxed_in": "r²SCAN", "before_relaxation": {"source": "a calculated one from the Alexandria database", "space_group": "Cmcm", "cell": {"a": 3.814, "b": 12.381, "c": 19.618}, "sites": [["Ba", "4c", 0, 0.1585, 0.25], ["Sc", "8f", 0, 0.0958, 0.6251], ["Sc", "8f", 0, 0.3627, 0.5387], ["S", "4a", 0, 0, 0], ["S", "4c", 0, 0.8529, 0.25], ["S", "8f", 0, 0.2694, 0.0829], ["S", "8f", 0, 0.4626, 0.6509]]}}, "notes_on_the_results": {"notes": ["Through its 8 S, Ba shares faces with 2 Ba, edges with 10 Sc, and corners with 6 Sc. Through its 6 S, Sc1 shares edges with 3 Ba and 7 Sc, and corners with 2 Ba and 4 Sc (Sc–S–Sc 150 to 180°). Through its 6 S, Sc2 shares edges with 2 Ba and 10 Sc, and corners with 1 Ba and 4 Sc (Sc–S–Sc 179 to 180°).", "No lower state came from starting with parallel or opposed spins."]}, "run_times": {"relaxation_and_ground_state": ["The learned potential PET-MAD, first guess at the structure, which DFT may not use (22 atoms): 13 s on 4 vCPUs (Intel Xeon).", "r²SCAN single point, 2 runs (22 atoms): 25 s (24 k-points, spin-polarised) and 32 s (80 k-points, light settings) on 4 vCPUs (AMD EPYC).", "r²SCAN single point, 11 runs: from 9 s (22 atoms, 96 k-points, light settings) to 33 s (44 atoms, 48 k-points, spin-polarised, light settings) on 16 vCPUs, summing to 3.0 min.", "r²SCAN relaxation (22 atoms, 80 k-points, 5 steps): 17 s on 16 vCPUs (AMD EPYC).", "r²SCAN single point with band energies (22 atoms, 120 k-points, bands at 130 k-points): 29 s on 16 vCPUs (AMD EPYC).", "Together these used 66 vCPU-minutes."]}}